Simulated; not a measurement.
{"formula": "AgMnSnS4", "space_group": "Imma", "property": "lattice thermal conductivity", "of": {"temperature_K": 300}, "method": {"name": "the phonons' Boltzmann equation with three-phonon, four-phonon and isotope scattering but none by spins, and wave-like tunnelling between branches, on forces from r²SCAN", "program": "The DFT code, phono3py 4.13 and FourPhonon 1.3, with our own scripts for the force constants", "known_error": "In our test of r²SCAN near 300 K on 44 crystals that are bonded in three dimensions, it lay typically 13% above single crystals' measured values and 50% above polycrystals', and one in ten was off by a factor of 2. None of those was a metal or a magnet, or held hydrogen."}, "notes": ["The crystal is taken as perfectly ordered, and any mixing of its elements on one kind of site, as in a solid solution, would usually lower the conductivity, and greatly if their masses differ widely.", "The conductivity is a mean over directions, for the perfect lattice as it is at 0 K, whether or not that survives to this temperature.", "The force constants were fitted to the forces in 100 randomly displaced supercells, without the long-range forces of Born charges, for which the crystal's gap in r²SCAN is too narrow.", "The forces are those of the antiferromagnetic state that was calculated, at 0 K. Heat that the spins carry is left out, and so is their scattering of phonons. That scattering would lower the lattice's part, above all where the spins are disordered. In our test at 300 K, MnF₂, MnO and MnTe, and NiO and Fe₂O₃ with a U, came out at 0.7 to 1.4 times their measured conductivities, but Cr₂O₃ at 3.4 times.", "The strongest bonds set the cubic forces' share, which says little of a loosely held atom.", "The carriers' medians are weighted by the heat that each mode carries, and that of the free path needn't be the product of the other two. These medians follow whichever modes still carry the heat, so more scattering can raise them.", "Branches are counted from the lowest at each wavevector.", "The phonons' mesh has 630 wavevectors, and a listed mode's share of the heat is that of all its equivalent wavevectors together. The modes nearest Γ also stand for the longer waves that the mesh misses, so their shares, and those of the lowest frequencies, depend on the mesh.", "Tunnelling between branches is in the conductivity, and is left out of the shares of the heat and of the medians.", "An element's sites are numbered in the order in which the structure lists them.", "The heat capacity and the diffusivity too are the vibrations' alone.", "Wavevectors q are in the reciprocal axes of the conventional cell.", "The values leave out spin–orbit coupling.", "The remaining notes are on the crystal's structure and ground state.", "r²SCAN can choose the wrong magnetic order, or give one to a crystal that really has none."], "caution": "The crystal's structure or ground state is in some doubt; see the notes after the results.", "values": {"conductivity_W_per_m_K": 2.2, "conductivity_by_axis_W_per_m_K": {"a": 2.1, "b": 2.7, "c": 1.9}, "isotopically_pure_conductivity_W_per_m_K": 2.2, "conductivity_in_100_nm_grains_W_per_m_K": 1.5, "conductivity_by_axis_within_one_100_nm_grain_W_per_m_K": {"a": 1.5, "b": 1.8, "c": 1.2}, "frequency_below_which_heat_is_carried_in_100_nm_grains_cm-1": {"50%": 45, "90%": 212}, "percent_of_heat_by_the_lowest_three_branches_in_100_nm_grains": 61, "lattice_thermal_diffusivity_mm2_per_s": 1.2, "isochoric_heat_capacity_MJ_per_m3_K": 1.81, "heat_carriers": {"median_free_path_nm": 42, "median_speed_km_per_s": 2.1, "median_lifetime_ps": 15, "percent_of_heat_capacity_that_carries_half_the_heat": 0.44}, "frequency_below_which_heat_is_carried_cm-1": {"50%": 35, "90%": 149}, "percent_of_heat_by_frequency_cm-1": {"0 to 25": 33, "25 to 50": 40, "50 to 75": 6, "75 to 100": 6, "100 to 125": 3, "125 to 150": 2, "150 to 175": 2, "175 to 200": 1, "200 to 225": 3, "over 225": 5}, "percent_of_heat_by_branch": {"1": 22, "2": 32, "3": 21, "4": 1, "5": 2, "6": 1, "7 to 42": 21}, "modes_that_carry_the_most_heat": [{"branch": 3, "at": "q = (0, 1/7, 0)", "equivalent_wavevectors": 2, "frequency_cm-1": 34, "speed_km_per_s": 4.9, "lifetime_ps": 36, "percent_of_heat": 3.9}, {"branch": 2, "at": "q = (0, 0, 1/5)", "equivalent_wavevectors": 2, "frequency_cm-1": 16, "speed_km_per_s": 2.6, "lifetime_ps": 140, "percent_of_heat": 3.7}, {"branch": 3, "at": "q = (1/9, 1/7, 0)", "equivalent_wavevectors": 4, "frequency_cm-1": 37, "speed_km_per_s": 4.4, "lifetime_ps": 23, "percent_of_heat": 3.3}, {"branch": 2, "at": "q = (0, 1/7, 0)", "equivalent_wavevectors": 2, "frequency_cm-1": 17, "speed_km_per_s": 2.6, "lifetime_ps": 100, "percent_of_heat": 3.2}, {"branch": 3, "at": "q = (1/9, 0, 0)", "equivalent_wavevectors": 2, "frequency_cm-1": 24, "speed_km_per_s": 4.3, "lifetime_ps": 51, "percent_of_heat": 3.1}, {"branch": 2, "at": "q = (1/9, 0, 1/5)", "equivalent_wavevectors": 4, "frequency_cm-1": 18, "speed_km_per_s": 2.3, "lifetime_ps": 87, "percent_of_heat": 3.1}, {"branch": 3, "at": "q = (0, 1/7, 1/5)", "equivalent_wavevectors": 4, "frequency_cm-1": 44, "speed_km_per_s": 4.6, "lifetime_ps": 16, "percent_of_heat": 2.4}, {"branch": 2, "at": "q = (1/9, 1/7, 0)", "equivalent_wavevectors": 4, "frequency_cm-1": 21, "speed_km_per_s": 2.6, "lifetime_ps": 45, "percent_of_heat": 2.2}], "heat_capacity_weighted_anharmonic_linewidth_percent_of_frequency": 2.9, "cubic_forces_at_classical_thermal_displacements_percent_of_harmonic": 20, "four_phonon_percent_of_heat_carrying_phonons_scattering": 9, "tunnelling_percent_of_conductivity": 9}, "structure": {"cell": {"a": 7.153, "b": 7.399, "c": 11.099}, "sites": [["Ag", "4e", 0, 0.25, 0.6473], ["Mn", "4c", 0.25, 0.25, 0.25], ["Sn", "4a", 0, 0, 0], ["S", "8h", 0, 0.0335, 0.2354], ["S", "8i", 0.244, 0.25, 0.0084]], "relaxed_in": "r²SCAN", "starting_structure": "a calculated one from the Alexandria database"}, "ground_state": {"method": "r²SCAN", "program": "dft", "energy_above_hull_meV_per_atom": 0, "magnetic_order": "antiferromagnetic"}, "notes_on_the_results": {"notes": ["The conductivity would be 10% higher without four-phonon scattering, and unchanged in the relaxation-time approximation.", "Our own correction for the longest sound waves, which phono3py's mesh samples poorly, gives 16% of the conductivity.", "The grains' walls are taken to scatter every phonon. The conductivity in grains includes 0.20 W/(m K) of tunnelling, which was calculated again with the walls' scattering added to the modes' widths. The values by axis within one grain include tunnelling.", "Tunnelling isn't calculated again for the mean values without four-phonon scattering and with one isotope of each element, but is held at 0.21 W/(m K).", "By the fitted force constants, the lowest optical mode at Γ is 59 cm⁻¹, moving the atoms mostly along a, with 91% of its kinetic energy on Ag; and the lowest mode of the waves that double the cell, at q = (1/2, 0, 1/2), is 36 cm⁻¹, with 41% of its kinetic energy on Ag, 31% on Sn and 20% on S (12% on S2). Under 40 cm⁻¹ the fit can be off by tens of cm⁻¹, and can hide a weak instability. A mode can be low because its atoms are heavy, so these shares needn't show which atom is held most loosely.", "A separate calculation of its harmonic spectrum, by frozen waves, found no imaginary mode at its own wavevectors.", "The remaining notes are on the crystal's structure and ground state.", "Calculated moments can open a gap as narrow as this crystal's in one that is really a metal, as r²SCAN's do in TaSe₂, though a real gap may also be wider."]}, "run_times": {"this_property": ["Drawing of randomly displaced supercells: 2 s on 4 vCPUs (AMD EPYC).", "r²SCAN single point, 104 runs (spin-polarised): from 31 s (42 atoms, 24 k-points) to 3.0 min (70 atoms, 24 k-points) on 16 vCPUs (AMD EPYC), summing to 1.9 h.", "phono3py and FourPhonon, phonon Boltzmann transport with three-phonon scattering and randomly sampled four-phonon processes, after a fit of force constants to given forces (14 atoms, 630 three-phonon q-points): 4.2 min on 16 vCPUs (Intel Xeon).", "Together these used 32 vCPU-hours."]}}